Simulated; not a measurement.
{"material": "amorphous SiO₂/largely crystalline HfO₂ with an oxide layer of 75% Ba and 25% Mg", "family": "dipole layers between amorphous silica and largely crystalline hafnia", "design": {"dopant": "Ba", "codopant": "Mg", "share": 25}, "added_cations_1e14_per_cm2": {"Ba": 5.44, "Mg": 1.81}, "method": "Learned potentials made this structure. NEP89 quenched the two films, and PET-MAD relaxed them, and then, with every mass set to 25 u, melted the middle of the stack at 5000 K, held it at 3200 K for 4.5 ps, cooled it to 1400 K in 9 ps and then to 100 K, and relaxed it. r²SCAN at 500 eV (PAW, Γ point, dipole correction) then relaxed it for up to 12 steps, towards 0.12 eV/Å. Atoms tagged 0 stayed where the potentials put them, and those tagged 2 moved as one body. The undoped stacks' and crystalline oxides' values were calculated beforehand in the DFT code, with the same PAW files. A threshold shift is the vacuum step of a blank, which is the same stack with a layer of HfO₂, less this stack's.", "check_against_measurements": "This method missed its check: for six elements, differences between mean shifts were 0.32 V off, where 0.25 was allowed and predicting no change gives 0.44. That supports a large change's direction, and not its size. The other quantities are unchecked. No measured shift was compared for Ba.", "limits": "There is no silicon channel, gate metal or fixed charge, and the layer was put at the interface by hand. The potentials have no explicit long-range electrostatics. PET-MAD's energies favour large dipoles more than r²SCAN's do, so it probably exaggerates differences between layers. The slab's free faces can set its gap. The melt's height is fixed by an assumed volume for each oxide, which the added thickness mostly repeats.", "note": "This is one small glass. Its step scatters from glass to glass by 0.6 to 1.2 V, depending on the layer, so only the mean of many is a prediction. A state's shares are as the DFT code divides it among the atoms, and another division would give other shares.", "zero_of_the_shifts": "The blank only adds HfO₂ to HfO₂, which should shift nothing, yet its vacuum step lies 0.26 ± 0.05 V from that of the stack with no layer, for an unknown cause. So the zero of these shifts is unsure by about that much, and those from the blank were mostly more negative than the measured ones.", "threshold_shift_of_all_cells_V": {"mean": -1.314, "standard_error": 0.082, "cells": 126, "mean_from_the_stack_with_no_layer": -1.048}, "r2SCAN": {"vacuum_step_hafnia_less_silica_eV": 0.851, "slab_gap_eV": 3.264, "highest_filled_state_shares": {"O": 0.95, "Si": 0.0, "Hf": 0.04, "Mg": 0.0, "Ba": 0.01}, "lowest_empty_state_shares": {"O": 0.65, "Si": 0.3, "Hf": 0.0, "Mg": 0.02, "Ba": 0.02}, "threshold_shift_V": -2.37, "largest_force_left_eV_per_angstrom": 0.119, "dopants": {"Ba": {"effective_coordination_number": 5.31, "oxygen_bond_angstrom": 2.687, "share_of_its_oxygens_on_Si": 0.35, "share_of_its_oxygens_on_Hf": 0.65}, "Mg": {"effective_coordination_number": 4.24, "oxygen_bond_angstrom": 2.017, "share_of_its_oxygens_on_Si": 0.78, "share_of_its_oxygens_on_Hf": 0.22}}, "Si_O_Si_bridges": 45, "oxygens_on_one_Si": 6, "O_O_bonds": 0}, "structure_from_the_learned_potentials": {"cell_angstrom": [10.5, 10.5, 30.0], "elements": "O Si O Si O O O Si O O Si Si O O Si Si O Si O Si O O O O O O Si O O Si Si O Si O O O O O O O O O Si O Si Si Si Si O O O O O O O O Si Si O O O O Si Si O O Si O O O O Si O O Hf O Hf O O O O O O O Hf Hf O Hf O O O O O O O O O O O Hf O Hf O O O Hf Hf O Hf O Hf O O O O Hf O O O O O Hf Hf Hf O Hf O Hf O O O O O Hf Hf O Hf Hf Hf O Hf O Hf O O O Mg Ba Ba O Ba Mg O O O Ba O Ba Ba O", "tags": "1001101011100111000101100011100111001000000110010111100010001011001111101211211111111112221221112222222121112221222121212221111122212112222111221111111111111111", "positions_angstrom": [[6.008, 0.187, 15.045], [8.084, 5.656, 6.921], [2.458, 1.23, 8.117], [0.858, 1.428, 12.309], [3.957, 5.749, 10.136], [4.621, 7.228, 5.826], [2.544, 3.341, 10.123], [8.967, 0.831, 7.506], [3.933, 7.283, 12.613], [5.508, 7.94, 10.594], [3.409, 4.453, 10.93], [7.81, 8.662, 7.123], [7.625, 8.585, 8.756], [8.488, 6.441, 11.106], [2.407, 6.781, 12.465], [6.421, 9.003, 9.761], [8.011, 5.58, 8.55], [2.859, 3.557, 6.088], [8.404, 7.239, 6.594], [8.169, 6.605, 12.736], [5.014, 1.647, 7.564], [7.301, 3.351, 11.917], [10.004, 2.483, 12.331], [6.356, 9.006, 6.491], [0.539, 3.223, 8.286], [4.599, 8.04, 8.29], [5.871, 2.624, 11.568], [9.297, 4.105, 10.337], [7.196, 9.644, 10.995], [5.016, 5.669, 6.24], [3.93, 6.607, 8.716], [5.667, 1.423, 12.625], [1.229, 7.387, 9.534], [2.561, 5.105, 12.223], [9.648, 1.973, 6.557], [4.716, 5.544, 7.818], [1.065, 0.943, 10.713], [10.43, 6.488, 9.274], [6.643, 5.344, 6.156], [5.637, 10.237, 9.079], [2.336, 6.854, 8.474], [2.965, 3.714, 7.7], [6.07, 1.26, 8.711], [8.424, 1.427, 10.754], [5.385, 7.875, 12.232], [10.417, 3.417, 6.767], [4.815, 8.59, 6.76], [8.364, 0.018, 11.572], [9.85, 0.458, 8.8], [9.744, 9.701, 11.179], [7.89, 0.197, 13.112], [2.024, 2.305, 12.899], [1.707, 7.291, 11.078], [3.967, 4.629, 5.493], [7.546, 1.38, 8.064], [0.984, 8.976, 9.365], [6.253, 0.111, 13.494], [3.644, 0.997, 6.975], [3.87, 9.921, 6.545], [9.304, 4.615, 6.536], [4.597, 3.675, 11.806], [1.226, 3.705, 5.785], [9.064, 5.667, 9.813], [8.782, 2.922, 11.322], [8.76, 9.914, 6.718], [3.258, 1.998, 5.729], [0.223, 10.279, 9.945], [5.4, 9.348, 12.903], [5.834, 2.215, 10.005], [8.429, 5.35, 13.683], [8.939, 7.889, 13.329], [2.073, 2.758, 8.652], [9.204, 2.707, 16.326], [3.363, 9.233, 22.685], [10.448, 1.732, 20.385], [6.444, 4.916, 20.037], [1.611, 8.119, 22.97], [1.606, 8.111, 20.858], [4.879, 4.31, 16.475], [9.134, 10.289, 17.416], [7.27, 7.858, 18.545], [6.67, 2.517, 18.418], [5.053, 2.482, 20.79], [3.759, 2.803, 18.368], [1.579, 9.554, 19.046], [3.228, 1.863, 20.066], [3.38, 10.449, 19.785], [10.361, 0.206, 24.073], [8.61, 4.304, 24.499], [5.109, 4.303, 24.507], [9.043, 5.526, 19.579], [8.613, 1.498, 24.448], [1.613, 9.558, 24.497], [1.466, 2.057, 16.109], [6.535, 6.936, 12.833], [1.612, 2.73, 20.906], [10.36, 9.234, 22.684], [8.61, 9.556, 24.499], [5.11, 6.746, 24.45], [3.362, 5.453, 24.075], [10.358, 1.456, 22.489], [3.363, 0.203, 24.076], [1.608, 6.748, 24.442], [8.625, 2.586, 20.89], [1.607, 1.499, 24.446], [8.734, 9.277, 19.077], [10.481, 6.713, 20.315], [1.369, 1.182, 18.886], [6.861, 0.204, 24.076], [3.363, 3.984, 22.684], [8.609, 2.868, 22.973], [9.889, 2.644, 18.694], [6.857, 3.985, 22.686], [3.363, 1.457, 22.493], [5.111, 9.554, 24.503], [10.466, 1.327, 17.215], [6.856, 6.707, 22.494], [7.194, 10.472, 19.746], [6.858, 9.235, 22.683], [5.178, 7.682, 20.704], [10.36, 6.706, 22.489], [8.61, 8.119, 22.973], [6.859, 5.453, 24.077], [8.968, 4.318, 17.932], [1.486, 9.788, 17.054], [6.964, 6.737, 20.292], [4.116, 5.65, 18.849], [3.246, 6.797, 20.178], [1.614, 4.306, 24.499], [3.362, 6.707, 22.492], [5.114, 1.497, 24.452], [4.002, 2.334, 14.941], [8.612, 6.745, 24.443], [3.154, 3.279, 16.4], [5.467, 4.252, 18.388], [10.362, 3.982, 22.684], [5.111, 8.117, 22.974], [1.612, 2.868, 22.972], [10.362, 5.454, 24.072], [2.382, 4.652, 15.193], [6.9, 1.84, 20.249], [9.954, 5.508, 16.731], [5.11, 2.866, 22.976], [6.859, 1.459, 22.492], [1.485, 7.385, 13.613], [10.453, 8.022, 18.743], [3.213, 3.605, 13.626], [2.759, 0.115, 14.85], [6.712, 2.699, 15.542], [8.636, 7.912, 20.856], [7.979, 7.028, 15.995], [0.1, 8.717, 12.945], [2.995, 8.078, 18.632], [10.214, 10.277, 20.101], [1.564, 5.682, 19.828], [5.194, 9.436, 18.343], [7.216, 4.936, 17.305], [10.476, 4.031, 14.548], [1.696, 6.794, 16.797], [0.674, 0.087, 13.2]]}, "structure_after_r2SCAN": {"cell_angstrom": [10.5, 10.5, 30.0], "elements": "O Si O Si O O O Si O O Si Si O O Si Si O Si O Si O O O O O O Si O O Si Si O Si O O O O O O O O O Si O Si Si Si Si O O O O O O O O Si Si O O O O Si Si O O Si O O O O Si O O Hf O Hf O O O O O O O Hf Hf O Hf O O O O O O O O O O O Hf O Hf O O O Hf Hf O Hf O Hf O O O O Hf O O O O O Hf Hf Hf O Hf O Hf O O O O O Hf Hf O Hf Hf Hf O Hf O Hf O O O Mg Ba Ba O Ba Mg O O O Ba O Ba Ba O", "tags": "1001101011100111000101100011100111001000000110010111100010001011001111101211211111111112221221112222222121112221222121212221111122212112222111221111111111111111", "positions_angstrom": [[6.171, 0.36, 15.109], [8.084, 5.656, 6.921], [2.458, 1.23, 8.117], [0.999, 1.553, 12.306], [4.024, 5.775, 10.125], [4.621, 7.228, 5.826], [2.573, 3.375, 10.095], [8.967, 0.831, 7.506], [4.037, 7.356, 12.597], [5.634, 8.023, 10.67], [3.465, 4.469, 10.895], [7.81, 8.662, 7.123], [7.625, 8.585, 8.756], [8.465, 6.606, 11.022], [2.524, 6.836, 12.441], [6.496, 9.077, 9.808], [8.011, 5.58, 8.55], [2.859, 3.557, 6.088], [8.404, 7.239, 6.594], [8.279, 6.63, 12.686], [5.014, 1.647, 7.564], [7.346, 3.35, 11.982], [10.193, 2.664, 12.404], [6.356, 9.006, 6.491], [0.539, 3.223, 8.286], [4.599, 8.04, 8.29], [5.94, 2.618, 11.567], [9.317, 4.208, 10.394], [7.28, 9.863, 10.939], [5.016, 5.669, 6.24], [3.93, 6.607, 8.716], [5.728, 1.382, 12.576], [1.234, 7.39, 9.539], [2.638, 5.156, 12.17], [9.648, 1.973, 6.557], [4.716, 5.544, 7.818], [1.108, 1.017, 10.68], [10.43, 6.488, 9.274], [6.643, 5.344, 6.156], [5.637, 10.237, 9.079], [2.336, 6.854, 8.474], [2.965, 3.714, 7.7], [6.07, 1.26, 8.711], [8.629, 1.558, 10.841], [5.526, 7.906, 12.312], [10.417, 3.417, 6.767], [4.815, 8.59, 6.76], [8.476, 0.135, 11.599], [9.85, 0.458, 8.8], [9.816, 9.754, 11.2], [8.026, 0.258, 13.151], [2.266, 2.374, 12.796], [1.808, 7.31, 11.041], [3.967, 4.629, 5.493], [7.546, 1.38, 8.064], [0.984, 8.976, 9.365], [6.398, 0.2, 13.565], [3.644, 0.997, 6.975], [3.87, 9.921, 6.545], [9.304, 4.615, 6.536], [4.678, 3.699, 11.732], [1.226, 3.705, 5.785], [9.053, 5.728, 9.819], [8.902, 3.057, 11.458], [8.76, 9.914, 6.718], [3.258, 1.998, 5.729], [0.265, 10.319, 9.947], [5.625, 9.348, 13.04], [5.909, 2.224, 9.997], [8.674, 5.245, 13.354], [9.089, 7.895, 13.282], [2.073, 2.758, 8.652], [9.675, 3.431, 16.161], [4.093, 10.228, 22.452], [11.192, 2.74, 20.155], [6.973, 5.927, 19.789], [2.341, 9.113, 22.737], [2.316, 9.067, 20.604], [5.496, 4.917, 16.167], [9.631, 11.107, 17.162], [7.917, 8.826, 18.391], [7.609, 3.696, 18.262], [5.78, 3.442, 20.561], [4.52, 3.636, 18.195], [2.251, 10.469, 18.87], [3.952, 2.732, 19.914], [4.099, 11.326, 19.58], [11.092, 1.2, 23.84], [9.34, 5.298, 24.266], [5.839, 5.297, 24.273], [9.652, 6.44, 19.356], [9.343, 2.492, 24.215], [2.344, 10.552, 24.264], [1.973, 2.79, 15.843], [6.649, 6.908, 12.865], [2.359, 3.723, 20.674], [11.091, 10.228, 22.45], [9.34, 10.55, 24.266], [5.841, 7.741, 24.216], [4.093, 6.448, 23.842], [11.088, 2.451, 22.255], [4.093, 1.197, 23.842], [2.338, 7.742, 24.209], [9.36, 3.584, 20.648], [2.337, 2.493, 24.212], [9.371, 10.24, 18.917], [11.111, 7.621, 20.086], [2.131, 2.109, 18.717], [7.592, 1.198, 23.842], [4.094, 4.978, 22.451], [9.34, 3.862, 22.74], [10.659, 3.603, 18.443], [7.588, 4.979, 22.452], [4.093, 2.451, 22.26], [5.842, 10.549, 24.269], [11.043, 2.121, 17.049], [7.586, 7.702, 22.26], [7.833, 11.482, 19.492], [7.589, 10.23, 22.45], [5.851, 8.642, 20.451], [11.091, 7.7, 22.256], [9.34, 9.113, 22.74], [7.59, 6.447, 23.844], [9.388, 5.09, 17.768], [1.894, 10.76, 16.921], [7.638, 7.678, 20.101], [4.692, 6.621, 18.462], [3.952, 7.788, 19.927], [2.344, 5.3, 24.266], [4.093, 7.701, 22.258], [5.845, 2.492, 24.218], [4.545, 2.748, 14.812], [9.343, 7.739, 24.21], [3.807, 3.841, 16.232], [6.086, 5.227, 18.092], [11.092, 4.976, 22.451], [5.841, 9.111, 22.741], [2.343, 3.862, 22.738], [11.092, 6.448, 23.839], [2.998, 5.148, 14.986], [7.62, 2.828, 20.062], [10.522, 6.194, 16.568], [5.84, 3.861, 22.742], [7.59, 2.453, 22.258], [1.557, 7.438, 13.548], [11.074, 8.924, 18.536], [3.443, 3.751, 13.536], [3.105, 0.586, 14.775], [7.3, 3.517, 15.131], [9.348, 8.877, 20.636], [8.853, 8.081, 16.073], [0.24, 8.818, 12.912], [3.642, 9.024, 18.338], [10.87, 11.29, 19.809], [2.246, 6.668, 19.554], [5.878, 10.375, 18.012], [7.74, 6.013, 17.034], [10.977, 4.704, 14.447], [2.444, 7.19, 16.882], [0.819, 0.207, 13.184]]}, "run_times": ["melt and quench of 2 cells with the learned potential PET-MAD, 64 runs (160 atoms): 1,938 to 5,224 s each on 4 vCPUs (AMD EPYC, Intel Xeon).", "r²SCAN relaxation, 127 runs (160 atoms): 118 to 1,087 s each on 16 vCPUs (AMD EPYC, Intel Xeon).", "HSE06 single point, 4 runs (160 atoms): 480 to 941 s each on 16 vCPUs (AMD EPYC, Intel Xeon)."]}